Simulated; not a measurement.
{"series": "Loss of an alkene from NHtBu in Si(NHtBu)Z3, in the gas", "what_changes": "the ligand Z, which stays", "about": "These values are gathered from the members' own records, and the series may have further members that aren't given here. A pair of members is compared in the methods that have both. The methods disagree on it if two put it in opposite orders, each by more than any stated margin, and it's otherwise too close to tell if one is within that margin. Signs are counted likewise. A percentage is null where the mean size is within the margin. Agreement between methods doesn't show that they're right.", "quantities": [{"quantity": "the reaction's enthalpy at 298 K, in kJ/mol", "methods_and_checks": ["Single points, in Gaussian bases, on PBE0-D3(BJ) structures, with shared vibrational and spin–orbit terms. CCSD(T) is in a triple-zeta basis, with MP2's correction to quadruple zeta. A member may never have been made. The check that follows covers only the members that are marked as within it. On 16 measured enthalpies of reductive elimination (of H2, CH4, SiH4 or a halogen, mostly from groups 13 and 14), ωB97M-V is off by a mean of 11 kJ/mol (3.7%), and passes the marks that were set beforehand."], "members": [{"member": "SiH3(NHtBu) (Z = H)", "ωB97M-V": 63.1, "PBE0-D3(BJ)": 69.2, "r²SCAN-D4": 62.1, "ωB97M(2)": 65.4, "CCSD(T)": 62.0}, {"member": "SiMe3(NHtBu) (Z = Me)", "ωB97M-V": 60.7, "PBE0-D3(BJ)": 65.8, "r²SCAN-D4": 58.0, "ωB97M(2)": 62.3, "CCSD(T)": 59.7}, {"member": "SiF3(NHtBu) (Z = F)", "ωB97M-V": 66.3, "PBE0-D3(BJ)": 71.8, "r²SCAN-D4": 65.3, "ωB97M(2)": 68.0, "CCSD(T)": 64.0}, {"member": "SiCl3(NHtBu) (Z = Cl)", "ωB97M-V": 67.6, "PBE0-D3(BJ)": 73.5, "r²SCAN-D4": 64.6, "ωB97M(2)": 70.3, "CCSD(T)": 66.6}, {"member": "Si(NHtBu)4 (Z = NHtBu, tert-butylamido)", "ωB97M-V": 64.5, "PBE0-D3(BJ)": 69.2, "r²SCAN-D4": 60.4, "ωB97M(2)": 64.6}, {"member": "Si(NHtBu)(NMe2)3 (Z = NMe2, dimethylamido)", "ωB97M-V": 64.1, "PBE0-D3(BJ)": 67.7, "r²SCAN-D4": 59.9, "ωB97M(2)": 64.7, "CCSD(T)": 61.8}, {"member": "Si(NHtBu)(OMe)3 (Z = OMe, methoxo)", "ωB97M-V": 66.9, "PBE0-D3(BJ)": 71.5, "r²SCAN-D4": 64.6, "ωB97M(2)": 68.4, "CCSD(T)": 65.0}], "agreement": {"margin": 4.0, "all methods": {"on_each_member's_sign": {"agree": 7, "disagree": 0}, "on_each_pair's_order": {"agree": 3, "disagree": 0, "too_close_to_tell": 18}}, "PBE0-D3(BJ) against ωB97M-V": {"on_each_member's_sign": {"agree": 7, "disagree": 0}, "on_each_pair's_order": {"agree": 4, "disagree": 0, "too_close_to_tell": 17}, "mean_difference": 5.07, "mean_absolute_difference_as_percent_of_the_mean_size": 7.8, "mean_absolute_difference_in_changes_between_members_as_percent_of_their_mean_size": null}, "r²SCAN-D4 against ωB97M-V": {"on_each_member's_sign": {"agree": 7, "disagree": 0}, "on_each_pair's_order": {"agree": 3, "disagree": 0, "too_close_to_tell": 18}, "mean_difference": -2.61, "mean_absolute_difference_as_percent_of_the_mean_size": 4.0, "mean_absolute_difference_in_changes_between_members_as_percent_of_their_mean_size": null}, "ωB97M(2) against ωB97M-V": {"on_each_member's_sign": {"agree": 7, "disagree": 0}, "on_each_pair's_order": {"agree": 4, "disagree": 0, "too_close_to_tell": 17}, "mean_difference": 1.5, "mean_absolute_difference_as_percent_of_the_mean_size": 2.3, "mean_absolute_difference_in_changes_between_members_as_percent_of_their_mean_size": null}, "CCSD(T) against ωB97M-V": {"on_each_member's_sign": {"agree": 6, "disagree": 0}, "on_each_pair's_order": {"agree": 4, "disagree": 0, "too_close_to_tell": 11}, "mean_difference": -1.6, "mean_absolute_difference_as_percent_of_the_mean_size": 2.5, "mean_absolute_difference_in_changes_between_members_as_percent_of_their_mean_size": null}}}, {"quantity": "the saddle point's enthalpy over the separate reactants at 298 K, in kJ/mol", "methods_and_checks": ["Single points, in Gaussian bases, on PBE0-D3(BJ) structures, with shared vibrational and spin–orbit terms. CCSD(T) is in a triple-zeta basis, with MP2's correction to quadruple zeta. A member may never have been made. The check that follows covers only the members that are marked as within it. A check on 9 measured activation energies (of β-hydride elimination from alkyls of B, Al and Ga, and of the decay of SiH4, Si2H6 and GeH4) missed its marks, as only 5 gave a saddle in PBE0. With ωB97M-V added for such saddles, 9 of the same cases give one, and ωB97M-V is off by a mean of 10 kJ/mol (6.3%), and most on Si2H6, whose saddle lies under its products. Its changes between like molecules are 83% off, and too few are clear for a verdict."], "members": [{"member": "SiH3(NHtBu) (Z = H)", "ωB97M-V": 295.9, "PBE0-D3(BJ)": 281.9, "r²SCAN-D4": 263.9, "ωB97M(2)": 299.3, "CCSD(T)": 298.6}, {"member": "SiMe3(NHtBu) (Z = Me)", "ωB97M-V": 293.4, "PBE0-D3(BJ)": 286.4, "r²SCAN-D4": 282.5, "ωB97M(2)": 296.5, "CCSD(T)": 296.6}, {"member": "SiF3(NHtBu) (Z = F)", "ωB97M-V": 279.3, "PBE0-D3(BJ)": 268.7, "r²SCAN-D4": 250.4, "ωB97M(2)": 285.5, "CCSD(T)": 289.3}, {"member": "SiCl3(NHtBu) (Z = Cl)", "ωB97M-V": 271.5, "PBE0-D3(BJ)": 260.7, "r²SCAN-D4": 240.8, "ωB97M(2)": 277.2, "CCSD(T)": 280.4}, {"member": "Si(NHtBu)4 (Z = NHtBu, tert-butylamido)", "ωB97M-V": 277.2, "PBE0-D3(BJ)": 270.6, "r²SCAN-D4": 267.7, "ωB97M(2)": 280.0}, {"member": "Si(NHtBu)(NMe2)3 (Z = NMe2, dimethylamido)", "ωB97M-V": 292.8, "PBE0-D3(BJ)": 285.9, "r²SCAN-D4": 280.9, "ωB97M(2)": 295.6, "CCSD(T)": 295.2}, {"member": "Si(NHtBu)(OMe)3 (Z = OMe, methoxo)", "ωB97M-V": 297.5, "PBE0-D3(BJ)": 284.6, "r²SCAN-D4": 265.9, "ωB97M(2)": 301.3, "CCSD(T)": 302.6}], "agreement": {"margin": 4.0, "all methods": {"on_each_member's_sign": {"agree": 7, "disagree": 0}, "on_each_pair's_order": {"agree": 11, "disagree": 3, "too_close_to_tell": 7}}, "PBE0-D3(BJ) against ωB97M-V": {"on_each_member's_sign": {"agree": 7, "disagree": 0}, "on_each_pair's_order": {"agree": 14, "disagree": 0, "too_close_to_tell": 7}, "mean_difference": -9.83, "mean_absolute_difference_as_percent_of_the_mean_size": 3.4, "mean_absolute_difference_in_changes_between_members_as_percent_of_their_mean_size": 29.3}, "r²SCAN-D4 against ωB97M-V": {"on_each_member's_sign": {"agree": 7, "disagree": 0}, "on_each_pair's_order": {"agree": 12, "disagree": 2, "too_close_to_tell": 7}, "mean_difference": -22.2, "mean_absolute_difference_as_percent_of_the_mean_size": 7.7, "mean_absolute_difference_in_changes_between_members_as_percent_of_their_mean_size": 98.6}, "ωB97M(2) against ωB97M-V": {"on_each_member's_sign": {"agree": 7, "disagree": 0}, "on_each_pair's_order": {"agree": 15, "disagree": 0, "too_close_to_tell": 6}, "mean_difference": 3.97, "mean_absolute_difference_as_percent_of_the_mean_size": 1.4, "mean_absolute_difference_in_changes_between_members_as_percent_of_their_mean_size": 12.9}, "CCSD(T) against ωB97M-V": {"on_each_member's_sign": {"agree": 6, "disagree": 0}, "on_each_pair's_order": {"agree": 11, "disagree": 0, "too_close_to_tell": 4}, "mean_difference": 5.38, "mean_absolute_difference_as_percent_of_the_mean_size": 1.9, "mean_absolute_difference_in_changes_between_members_as_percent_of_their_mean_size": 32.4}}}]}